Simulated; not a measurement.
{"material": "amorphous SiO₂/largely crystalline HfO₂ with an oxide layer of 75% Dy and 25% Sc", "family": "dipole layers between amorphous silica and largely crystalline hafnia", "design": {"dopant": "Sc", "codopant": "Dy", "share": 75}, "added_cations_1e14_per_cm2": {"Dy": 5.44, "Sc": 1.81}, "method": "Learned potentials made this structure. NEP89 quenched the two films, and PET-MAD relaxed them, and then, with every mass set to 25 u, melted the middle of the stack at 5000 K, held it at 3200 K for 4.5 ps, cooled it to 1400 K in 9 ps and then to 100 K, and relaxed it. r²SCAN in our DFT code at 500 eV (PAW, Γ point, dipole correction) then relaxed it for up to 12 steps, towards 0.12 eV/Å. Atoms tagged 0 stayed where the potentials put them, and those tagged 2 moved as one body. The undoped stacks' and crystalline oxides' values were calculated beforehand in our DFT code, with the same PAW files. A threshold shift is the vacuum step of a blank, which is the same stack with a layer of HfO₂, less this stack's. The learned potential is poor for open 4f shells, so it melted Y in place of Dy, and only the DFT relaxation tells the two apart. There Dy is trivalent, with its 4f electrons held in the core, so their levels are left out of the gap.", "check_against_measurements": "This method missed its check: for six elements, differences between mean shifts were 0.32 V off, where 0.25 was allowed and predicting no change gives 0.44. That supports a large change's direction, and not its size. The other quantities are unchecked. Measured with Dy alone, in other stacks: about −0.25 V from a 1 nm cap, of which an unknown share reached the interface (Van Elshocht et al., Journal of Vacuum Science and Technology B 27, 209, 2009). Measured with Sc alone, in other stacks: −0.05 V for a whole film of its oxide, with fixed charge taken out (Adachi et al., ECS Transactions 11(4), 157, 2007).", "limits": "There is no silicon channel, gate metal or fixed charge, and the layer was put at the interface by hand. The potentials have no explicit long-range electrostatics. PET-MAD's energies favour large dipoles more than r²SCAN's do, so it probably exaggerates differences between layers. The slab's free faces can set its gap. The melt's height is fixed by an assumed volume for each oxide, which the added thickness mostly repeats.", "note": "This is one small glass. Its step scatters from glass to glass by 0.6 to 1.2 V, depending on the layer, so only the mean of many is a prediction. A state's shares are as our DFT code divides it among the atoms, and another division would give other shares.", "caution": "Some of these results are doubtful; see the notes after them.", "zero_of_the_shifts": "The blank only adds HfO₂ to HfO₂, which should shift nothing, yet its vacuum step lies 0.26 ± 0.05 V from that of the stack with no layer, for an unknown cause. So the zero of these shifts is unsure by about that much, and those from the blank were mostly more negative than the measured ones.", "threshold_shift_of_all_cells_V": {"mean": -0.432, "standard_error": 0.078, "cells": 127, "mean_from_the_stack_with_no_layer": -0.169}, "r2SCAN": {"vacuum_step_hafnia_less_silica_eV": -0.073, "slab_gap_eV": 3.506, "highest_filled_state_shares": {"Si": 0.0, "O": 0.94, "Hf": 0.05, "Dy": 0.0, "Sc": 0.0}, "lowest_empty_state_shares": {"Si": 0.0, "O": 0.44, "Hf": 0.56, "Dy": 0.0, "Sc": 0.0}, "threshold_shift_V": -1.088, "largest_force_left_eV_per_angstrom": 0.042, "dopants": {"Dy": {"effective_coordination_number": 4.98, "oxygen_bond_angstrom": 2.243, "share_of_its_oxygens_on_Si": 0.5, "share_of_its_oxygens_on_Hf": 0.5}, "Sc": {"effective_coordination_number": 4.69, "oxygen_bond_angstrom": 2.029, "share_of_its_oxygens_on_Si": 0.2, "share_of_its_oxygens_on_Hf": 0.7}}, "Si_O_Si_bridges": 41, "oxygens_on_one_Si": 13, "O_O_bonds": 0}, "structure_from_the_learned_potentials": {"cell_angstrom": [10.5, 10.5, 30.0], "elements": "Si Si O O Si O Si O Si Si O O O O O O Si O O Si O O Si O O O O O Si O O O O Si O O Si Si O O Si O Si Si O O Si Si O O O O O O Si O O O O O O O Si O O Si O Si Si O O Si O O O O O O Hf O Hf O O O Hf O O O O O O O Hf O O Hf O O O Hf O Hf Hf Hf Hf O Hf O Hf Hf O Hf O O O O O Hf O O Hf Hf O O Hf Hf O O O O O O O O O Hf Hf O O O Hf O Hf Hf O O O O O O O O O Dy O Dy Dy O Sc Dy Dy Dy O Sc", "tags": "01010000111000011101111001001111111001100001110001010110001110011110111022211112211121111122122211112122122121122121211221212111121112221121111211111111111111111111", "positions_angstrom": [[4.026, 0.804, 6.424], [8.957, 3.662, 13.45], [7.85, 9.579, 5.578], [8.091, 5.85, 10.102], [6.425, 9.243, 6.336], [7.815, 1.216, 8.792], [9.622, 6.257, 6.253], [5.628, 2.714, 9.071], [5.164, 7.404, 11.351], [2.803, 2.687, 11.098], [3.598, 7.282, 10.942], [0.784, 2.546, 5.733], [5.471, 4.987, 5.784], [0.204, 5.222, 5.553], [9.85, 6.064, 7.872], [6.05, 7.542, 9.99], [6.911, 2.092, 9.789], [1.776, 9.818, 9.679], [6.724, 6.075, 7.845], [6.665, 6.159, 9.434], [1.41, 6.262, 9.68], [3.338, 4.017, 10.319], [0.654, 1.645, 12.837], [9.876, 7.841, 5.906], [8.093, 5.905, 5.744], [3.68, 8.356, 13.912], [2.8, 4.302, 5.672], [1.184, 4.244, 7.746], [8.81, 4.505, 10.64], [6.278, 1.077, 10.922], [10.149, 4.304, 9.781], [2.393, 1.778, 9.792], [7.337, 3.631, 13.647], [4.636, 4.005, 9.361], [5.631, 5.07, 10.01], [3.598, 0.368, 7.957], [8.024, 10.09, 8.701], [2.023, 6.795, 11.114], [5.76, 6.46, 12.455], [4.524, 2.376, 6.268], [1.084, 0.961, 6.036], [5.212, 10.276, 5.952], [9.383, 9.387, 6.148], [6.858, 10.138, 11.46], [9.637, 2.215, 13.098], [4.038, 2.28, 12.014], [1.238, 4.073, 6.134], [2.177, 0.593, 8.746], [4.113, 4.438, 7.925], [4.757, 0.268, 13.96], [6.049, 7.687, 5.937], [1.239, 8.208, 11.626], [2.629, 0.649, 5.556], [7.867, 9.599, 10.29], [9.573, 7.701, 16.18], [6.734, 9.429, 7.938], [9.28, 9.691, 7.753], [1.032, 0.646, 7.624], [7.826, 3.207, 10.5], [1.436, 2.787, 11.958], [0.506, 0.288, 11.883], [10.432, 10.447, 5.455], [4.257, 4.004, 6.368], [5.446, 9.131, 11.847], [9.152, 4.71, 12.194], [1.603, 9.76, 11.282], [7.445, 0.094, 12.864], [0.467, 5.274, 8.766], [4.164, 9.606, 13.029], [1.821, 5.937, 12.434], [3.018, 10.097, 12.012], [6.55, 6.152, 6.251], [5.481, 9.82, 23.733], [7.946, 8.401, 22.391], [2.931, 9.944, 23.846], [1.431, 1.198, 18.191], [2.38, 3.209, 16.436], [0.17, 1.204, 21.808], [2.648, 2.984, 18.504], [10.454, 9.972, 23.89], [9.782, 1.397, 23.537], [2.49, 5.598, 15.286], [0.152, 8.256, 21.79], [6.573, 3.066, 20.098], [9.549, 4.735, 23.404], [9.277, 4.584, 17.944], [9.349, 2.997, 19.993], [9.365, 8.418, 17.662], [4.059, 8.078, 17.951], [0.215, 4.826, 21.769], [3.042, 6.601, 23.774], [7.97, 4.549, 22.22], [5.246, 1.392, 19.716], [0.546, 3.06, 23.683], [8.415, 6.427, 23.864], [6.702, 10.005, 22.164], [9.102, 1.343, 18.035], [3.932, 1.454, 18.073], [5.417, 4.97, 21.797], [4.048, 4.63, 15.952], [5.51, 1.345, 21.928], [5.281, 8.186, 19.626], [4.186, 8.283, 23.285], [1.875, 3.056, 22.158], [7.801, 10.192, 18.239], [2.698, 8.31, 21.871], [1.587, 10.007, 22.24], [4.134, 6.498, 19.923], [4.237, 1.097, 23.537], [10.484, 1.204, 19.618], [1.317, 6.578, 20.121], [9.608, 8.076, 23.442], [0.355, 6.487, 23.746], [5.438, 8.326, 21.671], [2.776, 4.848, 21.93], [9.359, 6.578, 19.618], [5.763, 1.787, 24.545], [5.307, 4.759, 19.751], [6.671, 10.123, 20.077], [8.633, 3.007, 24.246], [6.912, 6.375, 22.347], [10.479, 4.785, 19.689], [8.021, 0.917, 22.816], [1.337, 2.988, 20.114], [4.305, 4.984, 23.439], [7.86, 6.428, 18.276], [6.716, 8.19, 18.15], [4.189, 10.001, 19.732], [7.069, 10.053, 16.318], [3.462, 3.061, 23.608], [1.351, 10.022, 20.151], [6.718, 4.758, 18.167], [1.425, 4.832, 18.283], [5.534, 6.813, 23.721], [2.716, 1.192, 22.016], [1.669, 6.511, 22.176], [7.916, 3.016, 18.595], [3.983, 4.71, 17.981], [5.994, 4.34, 24.225], [4.041, 3.101, 20.033], [2.776, 10.01, 18.288], [5.315, 6.147, 15.648], [0.077, 8.328, 19.561], [6.823, 2.854, 23.306], [9.33, 9.957, 19.715], [4.688, 3.027, 14.94], [6.62, 1.4, 18.22], [1.541, 8.337, 18.209], [6.675, 8.218, 14.386], [3.344, 9.956, 16.353], [6.725, 6.499, 20.147], [8.274, 6.673, 16.198], [9.606, 4.362, 14.716], [5.17, 8.565, 16.028], [9.626, 8.71, 14.917], [0.563, 4.618, 16.227], [1.733, 7.232, 14.134], [0.419, 6.826, 16.001], [7.9, 9.653, 14.6], [5.744, 2.159, 13.215], [3.151, 1.388, 15.428], [6.937, 6.093, 14.269], [1.433, 1.288, 14.176], [2.687, 6.586, 18.574]]}, "structure_after_r2SCAN": {"cell_angstrom": [10.5, 10.5, 30.0], "elements": "Si Si O O Si O Si O Si Si O O O O O O Si O O Si O O Si O O O O O Si O O O O Si O O Si Si O O Si O Si Si O O Si Si O O O O O O Si O O O O O O O Si O O Si O Si Si O O Si O O O O O O Hf O Hf O O O Hf O O O O O O O Hf O O Hf O O O Hf O Hf Hf Hf Hf O Hf O Hf Hf O Hf O O O O O Hf O O Hf Hf O O Hf Hf O O O O O O O O O Hf Hf O O O Hf O Hf Hf O O O O O O O O O Dy O Dy Dy O Sc Dy Dy Dy O Sc", "tags": "01010000111000011101111001001111111001100001110001010110001110011110111022211112211121111122122211112122122121122121211221212111121112221121111211111111111111111111", "positions_angstrom": [[4.026, 0.804, 6.424], [8.995, 3.511, 13.415], [7.85, 9.579, 5.578], [8.108, 5.811, 10.112], [6.425, 9.243, 6.336], [7.815, 1.216, 8.792], [9.622, 6.257, 6.253], [5.628, 2.714, 9.071], [5.19, 7.333, 11.323], [2.839, 2.653, 11.104], [3.632, 7.228, 10.884], [0.784, 2.546, 5.733], [5.471, 4.987, 5.784], [0.204, 5.222, 5.553], [9.85, 6.064, 7.872], [6.092, 7.52, 9.979], [6.899, 2.069, 9.795], [1.818, 9.79, 9.649], [6.724, 6.075, 7.845], [6.69, 6.132, 9.432], [1.437, 6.237, 9.65], [3.345, 4.001, 10.329], [0.7, 1.548, 12.816], [9.876, 7.841, 5.906], [8.093, 5.905, 5.744], [3.763, 8.189, 13.825], [2.8, 4.302, 5.672], [1.184, 4.244, 7.746], [8.823, 4.463, 10.648], [6.287, 1.005, 10.893], [10.161, 4.29, 9.782], [2.383, 1.781, 9.785], [7.381, 3.48, 13.622], [4.634, 3.997, 9.363], [5.637, 5.06, 9.997], [3.598, 0.368, 7.957], [8.024, 10.09, 8.701], [2.063, 6.742, 11.086], [5.774, 6.351, 12.396], [4.524, 2.376, 6.268], [1.084, 0.961, 6.036], [5.212, 10.276, 5.952], [9.383, 9.387, 6.148], [6.88, 10.072, 11.437], [9.657, 2.082, 12.988], [4.102, 2.226, 11.969], [1.238, 4.073, 6.134], [2.177, 0.593, 8.746], [4.113, 4.438, 7.925], [4.783, 0.136, 13.926], [6.049, 7.687, 5.937], [1.268, 8.137, 11.571], [2.629, 0.649, 5.556], [7.906, 9.564, 10.272], [9.639, 7.435, 16.085], [6.734, 9.429, 7.938], [9.28, 9.691, 7.753], [1.032, 0.646, 7.624], [7.823, 3.176, 10.507], [1.491, 2.723, 11.992], [0.563, 0.21, 11.849], [10.432, 10.447, 5.455], [4.257, 4.004, 6.368], [5.484, 9.048, 11.824], [9.156, 4.638, 12.209], [1.651, 9.681, 11.251], [7.45, 0.014, 12.848], [0.467, 5.274, 8.766], [4.205, 9.479, 12.992], [1.872, 5.861, 12.392], [3.066, 10.0, 11.983], [6.55, 6.152, 6.251], [5.586, 9.53, 23.633], [8.052, 8.111, 22.29], [3.037, 9.654, 23.746], [1.542, 0.926, 18.065], [2.499, 3.006, 16.36], [0.269, 0.924, 21.702], [2.759, 2.715, 18.424], [10.56, 9.682, 23.789], [9.888, 1.107, 23.436], [2.602, 5.414, 15.256], [0.255, 7.965, 21.688], [6.688, 2.786, 19.989], [9.655, 4.445, 23.303], [9.385, 4.34, 17.845], [9.457, 2.724, 19.88], [9.451, 8.116, 17.581], [4.152, 7.804, 17.868], [0.322, 4.542, 21.666], [3.148, 6.312, 23.674], [8.076, 4.259, 22.119], [5.353, 1.111, 19.61], [0.652, 2.77, 23.582], [8.521, 6.137, 23.764], [6.808, 9.716, 22.063], [9.214, 1.061, 17.94], [4.041, 1.192, 17.952], [5.533, 4.679, 21.693], [4.155, 4.413, 15.893], [5.616, 1.055, 21.827], [5.389, 7.902, 19.528], [4.291, 7.994, 23.184], [1.981, 2.766, 22.057], [7.911, 9.912, 18.163], [2.804, 8.021, 21.77], [1.693, 9.717, 22.14], [4.242, 6.216, 19.841], [4.343, 0.807, 23.437], [10.6, 0.928, 19.511], [1.421, 6.299, 20.021], [9.713, 7.786, 23.341], [0.461, 6.197, 23.645], [5.54, 8.041, 21.569], [2.882, 4.559, 21.829], [9.454, 6.302, 19.543], [5.869, 1.498, 24.445], [5.42, 4.479, 19.654], [6.778, 9.83, 19.973], [8.739, 2.717, 24.145], [7.017, 6.086, 22.246], [10.58, 4.515, 19.598], [8.127, 0.627, 22.715], [1.442, 2.691, 20.013], [4.411, 4.694, 23.338], [7.971, 6.148, 18.179], [6.804, 7.914, 18.03], [4.298, 9.732, 19.618], [7.186, 9.796, 16.232], [3.567, 2.771, 23.507], [1.458, 9.746, 20.042], [6.82, 4.483, 18.053], [1.537, 4.552, 18.215], [5.64, 6.523, 23.62], [2.821, 0.903, 21.915], [1.775, 6.221, 22.076], [8.026, 2.74, 18.49], [4.097, 4.46, 17.91], [6.099, 4.05, 24.124], [4.151, 2.821, 19.938], [2.868, 9.718, 18.197], [5.404, 5.952, 15.564], [0.177, 8.04, 19.472], [6.928, 2.564, 23.205], [9.441, 9.677, 19.614], [4.778, 2.8, 14.917], [6.73, 1.117, 18.125], [1.632, 8.052, 18.112], [6.792, 8.043, 14.278], [3.428, 9.671, 16.258], [6.832, 6.219, 20.027], [8.329, 6.433, 16.074], [9.691, 4.119, 14.691], [5.314, 8.324, 15.981], [9.726, 8.464, 14.839], [0.688, 4.373, 16.154], [1.835, 7.067, 14.151], [0.484, 6.558, 15.935], [8.022, 9.462, 14.515], [5.801, 2.002, 13.196], [3.218, 1.155, 15.41], [6.998, 5.915, 14.165], [1.453, 1.183, 14.169], [2.797, 6.307, 18.491]]}, "notes_on_the_results": {"known_limit": "Where our DFT code holds a lanthanide's 4f shell in the core, it uses pslibrary's PAW files with an added f projector. That projector was set by agreement with VASP, so a repeat in VASP isn't wholly independent. "}, "run_times": ["melt and quench of 2 cells with the learned potential PET-MAD, 64 runs (164 atoms): 2,870 to 5,125 s each on 4 vCPUs (AMD EPYC).", "r²SCAN relaxation in our DFT code, 128 runs (164 atoms): 122 to 1,159 s each on 16 vCPUs (AMD EPYC, Intel Xeon).", "HSE06 single point in our DFT code, 4 runs (164 atoms): 461 to 818 s each on 16 vCPUs (AMD EPYC, Intel Xeon)."]}